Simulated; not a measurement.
{"formula": "MnPaSeS2", "space_group": "P2_1/m", "property": "Bader charges", "method": {"name": "r²SCAN, with Bader's analysis of the density", "program": "our DFT code", "known_error": "In our tests on over 100 crystals, our DFT code's and VASP's mean charges of an element differed by 0.01 e in the median, and by about 0.3 e at most, in perchlorates, where our DFT code's match a calculation with all the electrons."}, "notes": ["A Bader charge is not an oxidation state: in a salt it's usually smaller, and in an alloy it also counts how the atoms share the space.", "Our own script averages the atoms' charges, and gives any maximum of the density on a bond between two like atoms of a non-metal or metalloid to those atoms.", "The values leave out spin–orbit coupling.", "The remaining notes are on the crystal's structure and ground state.", "Few compounds of Pa have been made, so a missing competing phase is likelier than usual.", "A partly filled 5f shell has several states in r²SCAN, and a calculation can end in one that is up to 0.1 eV per atom above the lowest, with another gap and another ranking of the magnetic orders.", "r²SCAN puts the filled 5f levels of protactinium too high and the empty ones too low, so the real gap may be much wider than r²SCAN's.", "r²SCAN can choose the wrong magnetic order, or give one to a crystal that really has none."], "caution": "The crystal's structure or ground state is in some doubt; see the notes after the results.", "values": {"mean_charges_e": {"Mn": 1.24, "Pa": 2.16, "Se": -1.08, "S": -1.16}, "mean_basin_volumes_Å3": {"Mn": 12.0, "Pa": 19.8, "Se": 29.2, "S": 24.6}}, "structure": {"cell": {"a": 7.373, "b": 3.808, "c": 8.418, "beta": 111.22}, "sites": [["Mn", "2e", 0.1947, 0.25, 0.181], ["Pa", "2e", 0.7663, 0.25, 0.2744], ["Se", "2e", 0.5645, 0.25, 0.8478], ["S", "2e", 0.0631, 0.25, 0.8613], ["S", "2e", 0.1843, 0.25, 0.4744]], "relaxed_in": "r²SCAN", "starting_structure": "a calculated one from the Alexandria database"}, "ground_state": {"method": "r²SCAN", "program": "our DFT code", "energy_above_hull_meV_per_atom": 53, "magnetic_order": "antiferromagnetic"}, "notes_on_the_results": {"notes": ["The remaining notes are on the crystal's structure and ground state.", "The ground state's moments on protactinium are the spins alone, without the orbital moments that spin–orbit coupling brings. The real moments on protactinium, and their order, may be quite different, or they may vanish."]}, "run_times": {"this_property": ["Our DFT code, r²SCAN single point with Bader charges (20 atoms, 120 k-points, spin-polarised): 69 s on 16 vCPUs (Intel Xeon)."]}}